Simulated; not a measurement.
{"formula": "Ag5In2F12", "space_group": "C2/m", "property": "magnetic ordering temperature, exchange couplings and magnons", "method": {"name": "r²SCAN fit to collinear orders' energies, with a classical Monte Carlo", "program": "The DFT code and UppASD 6.0.2", "known_error": "Our tests had too few crystals with such spins to give its error."}, "notes": ["The couplings are from the energies of collinear orders, with the relaxed crystal held. 10 runs were made, in cells of up to 38 atoms. The k-meshes have 30 to 45 points.", "The Curie–Weiss temperature is much rougher than an ordering temperature, and can have the wrong sign where couplings compete.", "A coupling's neighbours are the number of such pairs that an atom of its first site has, on average.", "With the same couplings, quantum spins S would have mean-field and Curie–Weiss temperatures (S + 1)/S times as large as these classical ones.", "An element's sites are numbered as they come in the structure.", "The remaining notes are on the crystal's structure and ground state.", "r²SCAN can choose the wrong magnetic order, or give one to a crystal that really has none."], "caution": "Some of these results are doubtful; see the notes after them.", "structure": {"cell": {"a": 10.137, "b": 6.574, "c": 8.71, "beta": 91.14}, "sites": [["Ag", "2a", 0, 0, 0], ["Ag", "4i", 0.3254, 0, 0.1218], ["Ag", "4i", 0.2513, 0, 0.8105], ["In", "4h", 0, 0.2463, 0.5], ["F", "4i", 0.1087, 0, 0.4132], ["F", "4i", 0.395, 0, 0.5866], ["F", "8j", 0.1281, 0.2361, 0.0799], ["F", "8j", 0.117, 0.2467, 0.6931]], "relaxed_in": "r²SCAN", "starting_structure": "a calculated one from the Alexandria database"}, "values": {"neel_temperature_K": null, "mean_field_temperature_K": 170, "curie_weiss_temperature_K": -161, "model_keeps_the_order": true, "magnon_bandwidth_meV": 91, "fastest_magnon_speed_km_per_s": 87, "mean_spins_with_what_they_induce_μB": {"Ag1": 1.0}, "chief_couplings": [{"pair": "Ag1–Ag1", "distance_Å": 6.04, "neighbours": 4, "spins": "half opposed", "J_meV": 0.6}, {"pair": "Ag1–Ag1", "distance_Å": 6.57, "neighbours": 2, "spins": "opposed", "J_meV": -22.0}]}, "ground_state": {"method": "r²SCAN", "program": "dft", "energy_above_hull_meV_per_atom": 61, "magnetic_order": "antiferromagnetic"}, "notes_on_the_results": {"notes": ["They are fitted to E = −Σ J e·e over pairs of unit vectors, so a positive J favours parallel spins. There are 3 couplings, out to 8.7 Å, which take in those of longer bonds. Of the couplings, 1 is too small to tell from none, and taken as none. The fit misses the energies by 0.03 meV per spin, where those energies span 45 meV per spin. Divalent silver is like divalent copper, for which KCuF₃ came out over four times too warm, and it has hardly been tested here.", "All of one atom's couplings add up to: Ag1 +44.1 meV. In such a sum each counts as positive where it favours this order. In the model, parallel spins lie 43 meV per spin above this order, with the structure held.", "In the model this order is stable against every small turn, so no spiral, canting or other order lies lower.", "In a classical Monte Carlo (UppASD) it orders at 4.5 K, against 170 K in mean field. Its couplings of over a twentieth of the strongest join the spins only into chains. The Monte Carlo's figure then rests on what little holds the order together, and on the shape of the sample that was simulated, so it isn't given as a value. Whether and where the real crystal orders would also depend on quantum fluctuations and on the anisotropy, which is left out.", "The magnons are from linear spin-wave theory without anisotropy. The long waves' speed in the slowest direction couldn't be settled.", "The remaining notes are on the crystal's structure and ground state.", "The crystal's relaxation moved far from the starting structure.", "Without a U, the gap in r²SCAN of a compound with moments on an open d shell can be several times too narrow."]}, "run_times": {"this_property": ["r²SCAN single point, 10 runs (38 atoms, spin-polarised): from 19 s (30 k-points) to 70 s (45 k-points) on 16 vCPUs (AMD EPYC), summing to 5.0 min.", "UppASD, classical Heisenberg Monte Carlo temperature scan with the model's ground state and spin waves (2 spins and 6 couplings per cell, supercells of some thousands of spins): 34 s on 16 vCPUs (AMD EPYC).", "Together these used 88 vCPU-minutes."]}}